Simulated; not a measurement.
{"formula": "C12H16O3S", "space_group": "P2_1", "property": "band gap", "method": {"name": "HSE06, without phonons or spin–orbit coupling, but for the values that name the coupling", "program": "dft", "known_error": "In our tests on crystals of molecules or rare-gas atoms, HSE06's gap was 2 to 4.6 eV narrower than our G₀W₀'s and 3.8 narrower than one measured band gap, though 0.3 above one edge of absorption."}, "notes": ["HSE06's band edges were sought on its k-mesh, at points where the ground state's bands lie at or near their edges, and where its own levels pointed to a narrower gap. So a place that symmetry doesn't fix is usually taken from those bands, and is only rough.", "Coordinates of k are in the reciprocal axes of the conventional cell."], "values": {"band_gap_eV": 4.91, "gap_type": "direct", "valence_top_at": "near k = (0.03, 0.44, 0.02)", "conduction_bottom_at": "near k = (0.03, 0.44, 0.02)", "least_direct_gap_eV": 4.91, "band_gap_with_spin_orbit_eV": 4.91}, "structure": {"cell": {"a": 7.754, "b": 5.62, "c": 12.993, "beta": 100.46}, "sites": [["C", "2a", 0.0152, 0, 0.4062], ["C", "2a", 0.0785, 0.4233, 0.3091], ["C", "2a", 0.0925, 0.8438, 0.6948], ["C", "2a", 0.1252, 0.633, 0.6462], ["C", "2a", 0.1576, 0.9515, 0.1425], ["C", "2a", 0.1881, 0.0755, 0.4105], ["C", "2a", 0.2176, 0.2889, 0.361], ["C", "2a", 0.2448, 0.9686, 0.8928], ["C", "2a", 0.2795, 0.6811, 0.0422], ["C", "2a", 0.2827, 0.7131, 0.9268], ["C", "2a", 0.3395, 0.9318, 0.4665], ["C", "2a", 0.3473, 0.9041, 0.1902], ["H", "2a", -0.01, 0.8343, 0.4438], ["H", "2a", 0.1033, 0.5877, 0.2706], ["H", "2a", 0.0683, 0.9419, 0.1983], ["H", "2a", 0.1114, 0.0249, 0.8977], ["H", "2a", 0.1409, 0.1234, 0.1019], ["H", "2a", 0.1872, 0.5915, 0.8824], ["H", "2a", 0.2595, 0.5743, 0.6503], ["H", "2a", 0.2964, 0.4927, 0.0653], ["H", "2a", 0.3092, 0.7421, 0.4627], ["H", "2a", 0.3507, 0.3477, 0.3607], ["H", "2a", 0.3372, 0.0918, 0.9386], ["H", "2a", 0.3605, 0.7643, 0.2501], ["H", "2a", 0.3717, 0.9792, 0.5495], ["H", "2a", 0.4118, 0.6581, 0.9132], ["H", "2a", 0.4217, 0.0619, 0.2199], ["H", "2a", 0.457, 0.9618, 0.4329], ["O", "2a", 0.1177, 0.7605, 0.0689], ["O", "2a", 0.414, 0.8198, 0.1012], ["O", "2a", 0.4367, 0.9008, 0.7431], ["S", "2a", 0.2717, 0.0233, 0.759]], "relaxed_in": "r²SCAN+rVV10", "starting_structure": "a measured one from the Crystallography Open Database"}, "ground_state": {"method": "r²SCAN+rVV10", "program": "dft", "energy_above_hull_meV_per_atom": 191, "band_gap_eV": 3.94, "magnetic_order": "none"}, "notes_on_the_results": {"notes": ["The conduction bands are as low at a point near k = (0.22, 0.44, −0.11), to within 0.01 eV.", "Spin–orbit coupling doesn't change the gap in r²SCAN on this structure, and so is taken not to change HSE06's.", "The remaining notes are on the crystal's structure and ground state.", "Its volume ends 6% smaller than in the measured structure from which it began. The calculation leaves out thermal and zero-point expansion."]}, "run_times": {"this_property": ["HSE06 single point with band energies (64 atoms, 12 k-points, bands at 9 k-points): 55 s on 16 vCPUs (AMD EPYC).", "r²SCAN single point, 2 runs (64 atoms): 9 s (18 k-points) and 24 s (80 k-points) on 16 vCPUs (AMD EPYC).", "r²SCAN single point with band energies, 6 runs (64 atoms, 18 k-points): from 17 s (bands at 20 k-points) to 37 s (bands at 72 k-points) on 16 vCPUs (AMD EPYC), summing to 2.5 min.", "r²SCAN+SOC single point with band energies (64 atoms, 18 k-points, with a search for the band edges over many further k-points): 1.9 min on 16 vCPUs (AMD EPYC).", "Together these used 94 vCPU-minutes.", "Of these, the runs added for a study of the band edges with spin–orbit coupling (methods run: r²SCAN, r²SCAN+SOC) used 80 vCPU-minutes.", "A calculation may also rest on runs that weren't added for it."]}}